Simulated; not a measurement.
{"formula": "Nb3SeI3Cl4", "space_group": "P3m1", "property": "relaxed structure and formation energy", "method": {"name": "r²SCAN+rVV10", "program": "dft", "known_error": "On layered crystals in our tests, it missed measured formation enthalpies by 0.08 eV per atom and volumes by 1.9% on average. Its competing phases and elements may have used any of our builds. Put on one zero, their energies agreed within 0.13 meV per atom in nine of ten, but about one magnetic run in fifty ended in another state."}, "notes": ["The values with spin–orbit coupling rest on a further run, with no atom moved. All the others leave it out.", "The hull is built from a list of measured and predicted phases of these elements, in the same method. Most of those were relaxed by a learned potential and then loosely by DFT, which in a few left the potential's cell as it was.", "In our tests the cohesive energies of 22 transition metals missed by 0.4 eV per atom on average, and a compound carries its elements' errors in proportion.", "A label such as Cl1 counts that element's sites, in the structure's order.", "The formation energy is relative to bcc Nb, trigonal Se, solid I₂ and Cl₂ molecules.", "Our list of phases has no other structure of this formula, so none was compared."], "caution": "Some of these results are doubtful; see the notes after them.", "values": {"formation_energy_eV_per_atom": -1.206, "energy_above_hull_meV_per_atom": 37, "cohesive_energy_eV_per_atom": 4.17, "band_gap_eV": 0.99, "gap_is_direct": false, "least_direct_gap_eV": 1.0, "density_g_per_cm3": 4.99, "volume_Å3_per_atom": 26.64, "magnetic_order": "none", "formation_energy_with_spin_orbit_eV_per_atom": -1.2, "band_gap_with_spin_orbit_eV": 0.92, "least_direct_gap_with_spin_orbit_eV": 0.94, "dimensions_of_bonding": 2, "is_polar": true, "nearest_neighbours_Å": {"Nb–Cl": 2.44, "Nb–Se": 2.51, "Nb–I": 2.86}, "neighbours": {"Nb": "3 Cl (2 at 2.44 and 1 at 2.80 Å), 1 Se at 2.51 Å, 2 I at 2.86 Å and 2 Nb at 2.89 Å [NbCl₃SeI₂ octahedron, uneven bonds, angles 78 to 107°]", "Se": "3 Nb at 2.51 Å", "I": "2 Nb at 2.86 Å (100° apart)", "Cl1": "3 Nb at 2.80 Å", "Cl2": "2 Nb at 2.44 Å (73° apart)"}, "lowest_mixture_of_other_formulas": [{"formula": "Nb3SeCl7", "space_group": "P-3m1", "share_of_atoms": 0.571, "formation_energy_eV_per_atom": -1.62, "structure_is_by_analogy": true}, {"formula": "Nb3SeI7", "space_group": "P3m1", "share_of_atoms": 0.429, "formation_energy_eV_per_atom": -0.741, "structure_is_by_analogy": true}], "energy_above_that_mixture_meV_per_atom": 37}, "structure": {"cell": {"a": 7.269, "c": 6.403}, "sites": [["Nb", "3d", 0.1326, 0.8674, 0], ["Se", "1a", 0, 0, 0.2926], ["I", "3d", 0.5027, 0.4973, 0.2525], ["Cl", "1b", "1/3", "2/3", 0.8102], ["Cl", "3d", 0.8378, 0.1622, 0.7586]], "relaxed_in": "r²SCAN+rVV10", "before_relaxation": {"source": "a calculated one, made by putting other elements into a structure from the Materials Project or the Crystallography Open Database and relaxing it with the learned potential PET-OMat", "space_group": "P3m1", "cell": {"a": 7.351, "c": 7.31}, "sites": [["Nb", "3d", 0.1326, 0.8674, 0], ["Se", "1a", 0, 0, 0.2595], ["I", "3d", 0.5033, 0.4967, 0.2208], ["Cl", "1b", "1/3", "2/3", 0.8347], ["Cl", "3d", 0.8407, 0.1593, 0.7837]]}}, "notes_on_the_results": {"notes": ["DFT reaches this structure both by itself and after a learned potential has taken the relaxation's first steps. No distortion of lower symmetry was looked for, except any that an order of spins or orbitals brings, so the crystal may be unstable against one.", "Through its 1 Se, 2 I and 3 Cl, Nb shares edges with 4 Nb.", "The strongest bonds, judged by their lengths, form layers, and the shortest contact between those is Se–Cl at 3.62 Å.", "No lower state came from starting with parallel or opposed spins.", "The band gap is indirect, from a point near k = (0.13, 0.14, 0.03) to M. The least direct gap lies at M. Here k is in the reciprocal axes of the conventional cell.", "At its size, the gap in r²SCAN+rVV10 is typically 20 to 40% too narrow, by our tests, and can be under half the real one."]}, "run_times": {"relaxation_and_ground_state": ["The learned potential PET-MAD, first guess at the structure, which DFT may not use (11 atoms): 14 s on 4 vCPUs (AMD EPYC).", "r²SCAN+rVV10 single point, 5 runs (11 atoms): from 6 s (3×3×3 k-mesh) to 35 s (48 k-points, spin-polarised) on 4 vCPUs (Intel Xeon), summing to 94 s.", "r²SCAN+rVV10 relaxation, 2 runs (11 atoms): 8 s (80 k-points, 8 steps) and 18 s (150 k-points, 2 steps) on 16 vCPUs.", "r²SCAN+rVV10 relaxation, 2 runs (11 atoms, 6 steps): 18 s (3×3×3 k-mesh) and 21 s (18 k-points) on 4 vCPUs (Intel Xeon).", "r²SCAN+rVV10 single point with band energies, 4 runs (11 atoms, 48 k-points): from 10 s (bands at 15 k-points) to 23 s (bands at 40 k-points) on 4 vCPUs (Intel Xeon), summing to 65 s.", "r²SCAN+rVV10+SOC single point with band energies (11 atoms, 3×3×3 k-mesh, bands at 8 k-points): 17 s on 16 vCPUs (Intel Xeon).", "Together these used 26 vCPU-minutes."]}}